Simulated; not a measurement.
{"formula": "C3H6AuIN2S", "space_group": "P2_1/c", "property": "orbital make-up of the electronic states", "method": {"name": "r²SCAN+rVV10, with Löwdin's projections of the states", "program": "our DFT code", "known_error": "In our tests on 61 crystals, our DFT code and VASP agreed within 0.05 eV on a centre and 1 point on a share nine times in ten, but another choice of orbitals often changes a share by 10 to 60% of itself, and typically moves a centre by 0.1 eV, or by 0.3 for an early metal's d and 0.7 for a metal's p."}, "notes": ["Our DFT code projects the states on free atoms' orbitals, made orthogonal by Löwdin's method, and our own script averages over energy, so counts and shares are approximate.", "A shell's centre is the mean energy of the middle 80% of its filled states, over all its element's atoms, and its marks are the means around their 10% and 90% points. Its count includes its share of the bonds, so a formally empty shell has one too.", "Energies are from the valence-band top, and states are counted down to −12 eV. A shell may have gaps between its marks, so its centre is a mean and needn't be a level. Weight in a distant band can pull a mark far out, and the centre too.", "The shares of the highest filled and the lowest empty state are means over any states that are degenerate with them. Those within 0.3 eV can differ, since a flatter band nearby can outweigh that state.", "These states are calculated without spin–orbit coupling, which would split Au 5d and I 5p.", "The remaining notes are on the crystal's structure and ground state.", "In our tests on compounds of Rh, Ir, Pd, Pt or Au with oxygen or a halogen, the gap in r²SCAN+rVV10 was typically 30 to 50% narrower than HSE06's, which may itself be too wide.", "With spin–orbit coupling a gap in r²SCAN+rVV10 is usually too narrow, so it needn't be nearer the real one than the gap without."], "caution": "Some of these results are doubtful; see the notes after them.", "values": {"filled_shells": {"Au 5d": {"electrons_per_atom": 9.6, "centre_eV": -2.98, "lower_mark_eV": -4.4, "upper_mark_eV": -1.4}, "C 2p": {"electrons_per_atom": 2.6, "centre_eV": -6.25, "lower_mark_eV": -9.7, "upper_mark_eV": -4.3}, "N 2p": {"electrons_per_atom": 3.7, "centre_eV": -6.52, "lower_mark_eV": -11.7, "upper_mark_eV": -1.3}, "H 1s": {"electrons_per_atom": 0.6, "centre_eV": -7.03, "lower_mark_eV": -11.7, "upper_mark_eV": -2.9}, "S 3p": {"electrons_per_atom": 4.3, "centre_eV": -3.12, "lower_mark_eV": -6.8, "upper_mark_eV": -0.8}, "I 5p": {"electrons_per_atom": 5.4, "centre_eV": -1.71, "lower_mark_eV": -4.1, "upper_mark_eV": -0.7}}, "shares_within_0.3_eV_of_the_valence_band_top_percent": {"Au 5d": 49, "I 5p": 16, "S 3p": 13, "N 2p": 2, "C 2p": 1, "the rest": 19}, "shares_within_0.3_eV_of_the_conduction_band_bottom_percent": {"I 5p": 21, "C 2p": 11, "N 2p": 7, "Au 5d": 5, "H 1s": 5, "S 3p": 4, "the rest": 47}, "shares_of_the_highest_filled_state_percent": {"Au 5d": 50, "I 5p": 15, "S 3p": 12, "N 2p": 2, "C 2p": 1, "the rest": 21}, "shares_of_the_lowest_empty_state_percent": {"I 5p": 26, "C 2p": 11, "Au 5d": 7, "N 2p": 7, "S 3p": 3, "H 1s": 3, "the rest": 43}}, "structure": {"cell": {"a": 6.321, "b": 14.105, "c": 8.197, "beta": 100.31}, "sites": [["Au", "2a", 0, 0, 0], ["Au", "2b", 0.5, 0, 0], ["C", "4e", 0.0176, 0.1159, 0.6554], ["C", "4e", 0.128, 0.1618, 0.413], ["C", "4e", 0.2852, 0.0877, 0.5031], ["N", "4e", 0.0111, 0.6798, 0.9657], ["N", "4e", 0.1744, 0.056, 0.6362], ["H", "4e", 0.0339, 0.1344, 0.2974], ["H", "4e", 0.1328, 0.7275, 0.9821], ["H", "4e", 0.2089, 0.2267, 0.3865], ["H", "4e", 0.244, 0.0129, 0.7297], ["H", "4e", 0.3094, 0.0288, 0.4223], ["H", "4e", 0.4408, 0.1189, 0.556], ["S", "4e", 0.1382, 0.6133, 0.6935], ["I", "4e", 0.461, 0.6634, 0.3553]], "relaxed_in": "r²SCAN+rVV10", "starting_structure": "a measured one from the Crystallography Open Database"}, "ground_state": {"method": "r²SCAN+rVV10", "program": "our DFT code", "energy_above_hull_meV_per_atom": 146, "magnetic_order": "none"}, "notes_on_the_results": {"notes": ["What a shell has below the lowest energy that is counted, as in the 2s bands of N, O and F, is left out, so its count can be short. That limit may run through a band here, so the marks and centres of N 2p and H 1s may depend on it.", "The rest of the states lies in shells that aren't named, such as most elements' outer s, or in no orbital, as between the atoms. At the conduction-band bottom it is so large that the named shells are a poor description. Most metals' empty p shells aren't projected on, so their neighbours' counts and shares take in part of that weight.", "The remaining notes are on the crystal's structure and ground state.", "The ground state's band edges weren't searched for again with spin–orbit coupling, so its gap with that may be too wide."]}, "run_times": {"this_property": ["Our DFT code, r²SCAN+rVV10 single point with density of states (56 atoms, 36 k-points, 252-point k-mesh for the density of states): 2.0 min on 16 vCPUs (AMD EPYC)."]}}